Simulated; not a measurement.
{"formula": "Ba6Nb5S17", "space_group": "P1", "property": "magnetic ground state among collinear orders", "method": {"name": "r²SCAN+rVV10", "program": "dft", "known_error": "On insulators without a U in our tests, it told rightly whether a magnet has a net moment or is an antiferromagnet in 124 of 135, missed measured ordered moments by 0.4 μB on average, and gave an order to 9 of 22 that really have none. Its competing phases and elements may have used one too. Put on one zero, their energies agreed within 0.13 meV per atom in nine of ten, but about one magnetic run in fifty ended in another state."}, "notes": ["The moments are spins alone, and a site's is that within a sphere whose radius is about 0.4 of its atom's shortest bond.", "A label such as Nb1 counts that element's sites, in the structure's order."], "caution": "Some of these results are doubtful; see the notes after them.", "structure": {"cell": {"a": 8.772, "b": 8.949, "c": 8.915, "alpha": 83.53, "beta": 82.62, "gamma": 84.69}, "sites": [["Ba", "1a", 0, 0, 0], ["Ba", "1a", 0.1486, 0.8399, 0.5011], ["Ba", "1a", 0.3308, 0.3667, 0.331], ["Ba", "1a", 0.494, 0.175, 0.8656], ["Ba", "1a", 0.6635, 0.6719, 0.6834], ["Ba", "1a", 0.8201, 0.519, 0.178], ["Nb", "1a", 0.0838, 0.4223, 0.7559], ["Nb", "1a", 0.2454, 0.6074, 0.9166], ["Nb", "1a", 0.4342, 0.7804, 0.118], ["Nb", "1a", 0.7703, 0.0938, 0.3866], ["Nb", "1a", 0.9028, 0.2568, 0.5981], ["S", "1a", 0.0051, 0.1944, 0.3319], ["S", "1a", 0.1616, 0.3425, 0.0069], ["S", "1a", 0.1564, 0.6768, 0.1708], ["S", "1a", 0.1719, 0.173, 0.6564], ["S", "1a", 0.3074, 0.0102, 0.1761], ["S", "1a", 0.3367, 0.8517, 0.8208], ["S", "1a", 0.3368, 0.5097, 0.6668], ["S", "1a", 0.494, 0.6827, 0.3541], ["S", "1a", 0.498, 0.5222, 0.0068], ["S", "1a", 0.643, 0.1889, 0.1839], ["S", "1a", 0.642, 0.3196, 0.519], ["S", "1a", 0.6676, 0.8534, 0.0056], ["S", "1a", 0.8039, 0.0047, 0.6632], ["S", "1a", 0.8262, 0.3257, 0.8549], ["S", "1a", 0.8303, 0.8468, 0.3404], ["S", "1a", 0.9847, 0.6752, 0.8395], ["S", "1a", 0.9811, 0.5141, 0.5091]], "relaxed_in": "r²SCAN+rVV10", "starting_structure": "a calculated one from the Materials Project"}, "values": {"magnetic_order": "antiferromagnetic", "kind_of_order_is_decided_in_this_method": false, "net_moment_μB_per_formula_unit": 0.0, "site_moments_μB": {"Nb1": [0.03, -0.03], "Nb2": [0.19, -0.19], "Nb4": [0.08, -0.08], "Nb5": [0.09, -0.09]}, "list_of_orders": [{"order": "the ground state's order (spins opposed in all of the Nb2–Nb2 pairs at 8.77 Å, all at 8.91 Å and all at 8.95 Å)", "energy_meV_per_magnetic_atom": -14.2}, {"order": "spins opposed in all of the Nb2–Nb2 pairs at 8.77 Å, none at 8.91 Å and none at 8.95 Å", "energy_meV_per_magnetic_atom": -10.0}, {"order": "spins opposed in all of the Nb2–Nb2 pairs at 8.77 Å, all at 8.91 Å and none at 8.95 Å", "energy_meV_per_magnetic_atom": -8.9}, {"order": "spins opposed in none of the Nb2–Nb2 pairs at 8.77 Å, all at 8.91 Å and none at 8.95 Å", "energy_meV_per_magnetic_atom": -8.0}, {"order": "parallel spins", "energy_meV_per_magnetic_atom": 0}]}, "ground_state": {"method": "r²SCAN+rVV10", "program": "dft", "energy_above_hull_meV_per_atom": 24}, "notes_on_the_results": {"notes": ["Its opposed spins lie so far apart that its lead over parallel ones probably comes from another filling of the orbitals, and not from their coupling, so the kind of order isn't decided.", "By their coarse meshes of k-points, the list's energies can be several meV off.", "Spins are opposed in all of the Nb2–Nb2 pairs at 8.77 Å and in all at 8.91 Å. The spins form alternating (111) layers, 5.7 Å apart. With its spins parallel, the net moment is 0.83 μB per formula unit, which counts the spin outside the spheres too.", "This is the lowest state found from nine collinear starts. The list's distances and energies, per magnetic atom, are from rougher runs with fewer k-points, on the structure relaxed from parallel spins. With the full k-points, and relaxed only where that promised a gain, this state lies 12.0 meV per magnetic atom below parallel spins. Relaxing this order promised next to no gain, so its structure is the one to which the parallel start relaxed. The list leaves out further states, from −5.1 up. The atoms that count as magnetic here are 1/5 of the Nb.", "In r²SCAN+rVV10, a gap as narrow as this crystal's is often half the real one, or less."]}}